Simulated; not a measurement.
{"formula": "Pm2TbIn3Se6", "space_group": "C2/m", "property": "effective masses", "method": {"name": "r²SCAN+rVV10 without spin–orbit coupling or phonons, as the bare bands' conductivity masses, averaged over each edge's carriers at 300 K", "program": "Our DFT code and BoltzTraP2 26.3.1", "known_error": "We have no test with 4f electrons in the core, and in our tests against HSE06 with spin–orbit coupling, r²SCAN's mean masses were 8% off for the electrons of 12 semiconductors and 13% off for the holes of nine, which were mostly too light."}, "notes": ["A carrier's mass is the harmonic mean over directions.", "The distance to the next band is the least at one k-point, among the states within 0.1 eV of the edge.", "Spin–orbit coupling on its heavy atoms can change the masses markedly.", "Real 4f levels, which are left out, can lie within the gap, and then take the place of a band edge.", "Coordinates of k are in the reciprocal axes of the conventional cell.", "The remaining notes are on the crystal's structure and ground state.", "Pm and Tb are calculated as trivalent, with their 4f electrons held in the core, so those moments and levels are left out. Their PAW files are pslibrary's, regenerated with an added f projector that was set by agreement with VASP."], "caution": "The crystal's structure or ground state is in some doubt; see the notes after the results.", "values": {"electron_mass_mₑ": 0.67, "electron_masses_by_direction_mₑ": {"along a": 0.45, "along b": 0.48, "normal to the ab plane": 5.1}, "electron_density_of_states_mass_mₑ": 2.3, "effective_density_of_conduction_states_at_300_K_per_cm3": 8.8e+19, "conduction_bottom_at": "zone-boundary point k = (0.5, 0.5, −0.5)", "distance_to_the_next_conduction_band_eV": 0.27, "hole_mass_mₑ": 0.23, "hole_masses_by_direction_mₑ": {"normal to the ab plane": 0.14, "along a": 0.34, "along b": 0.34}, "hole_density_of_states_mass_mₑ": 0.24, "effective_density_of_valence_states_at_300_K_per_cm3": 3e+18, "valence_top_at": "zone-boundary point k = (0, 0, 0.5)", "distance_to_the_next_valence_band_eV": 1.59}, "structure": {"cell": {"a": 7.236, "b": 12.528, "c": 8.033, "beta": 107.47}, "sites": [["Pm", "4g", 0, 0.3334, 0], ["Tb", "2a", 0, 0, 0], ["In", "2d", 0, 0.5, 0.5], ["In", "4h", 0, 0.1675, 0.5], ["Se", "4i", 0.2556, 0, 0.7843], ["Se", "8j", 0.2347, 0.1636, 0.2137]], "relaxed_in": "r²SCAN+rVV10", "starting_structure": "a calculated one from the Alexandria database"}, "ground_state": {"method": "r²SCAN+rVV10", "program": "our DFT code", "energy_above_hull_meV_per_atom": 64, "magnetic_order_without_4f_moments": "none"}, "notes_on_the_results": {"notes": ["The remaining notes are on the crystal's structure and ground state.", "At its size, the gap in r²SCAN+rVV10 is typically 20 to 40% too narrow, by our tests, and can be under half the real one."]}, "run_times": {"this_property": ["Our DFT code, r²SCAN+rVV10 single point with band energies, 6 runs (12 atoms, 84 k-points): from 9 s (bands at 55 k-points) to 32 s (bands at 320 k-points) on 16 vCPUs (AMD EPYC), summing to 1.9 min.", "BoltzTraP2, band interpolation and Boltzmann transport (12 atoms, 4 bands, 699 irreducible k-points): 22 s on 4 vCPUs (AMD EPYC).", "Together these used 33 vCPU-minutes."]}}